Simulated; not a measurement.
{"formula": "Na2SO3", "space_group": "P-3", "property": "a structure, formation energy and energy above competing phases from up to four learned potentials", "method": {"name": "a look by learned potentials, starting from the crystal as relaxed in r²SCAN", "program": "UPET 0.3.1; MACE 0.3.16; ASE 3.30", "run_in": "the learned potential PET-MAD", "as_run": ["Learned potentials relaxed the crystal again, with its symmetry kept, so the structure and all values here come from their relaxations and not from DFT's. They give no moments and no gap. This is PET-MAD's structure."], "in_general": "Up to four learned potentials, and not DFT, relax the crystal, its elements and its likeliest competing phases: PET-MAD 1.6 and PET-OMATPES, which learned r²SCAN, and PET-OMat and MACE-MPA-0, which learned PBE. The first that suits it gives the values. None has dispersion or tells magnetic orders apart. For nine in ten dense, nonmagnetic crystals, volume was within 1% of r²SCAN's, and energy above competing phases within 25 meV per atom. ASE relaxes each structure, and our own scripts compare their energies. A gas is taken as a solid, with a fixed correction to r²SCAN's gas in the potentials that learned that functional."}, "notes": ["potential | learned from | space group | volume (Å³ per atom) | formation energy (eV per atom) | height above the lowest mixture (meV per atom) | height above the formula's lowest other listed structure (meV per atom)", "Fixed settings of the potentials' relaxations of a crystal and its competing phases, unless a run says otherwise: BFGS moves the atoms and the cell together, in steps of up to 0.15 Å, until the forces are under 0.003 eV/Å or ten energies in a row lie within 0.04 meV per atom. It stops after 300 steps, or fewer in a cell of over 20 atoms, and has then settled only if its energy moved by under 2 meV per atom in the last fifth of those steps."], "structure": {"cell": {"a": 5.45, "c": 6.051}, "sites": [["Na", "1a", 0, 0, 0], ["Na", "1b", 0, 0, 0.5], ["Na", "2d", "1/3", "2/3", 0.1598], ["S", "2d", "1/3", "2/3", 0.664], ["O", "6g", 0.1213, 0.3809, 0.7669]], "relaxed_in": "r²SCAN", "starting_structure": "a calculated one from the Materials Project"}, "values": {"volume_in_a_learned_potential_at_its_own_relaxed_structure_in_Å³_per_atom": 12.8, "formation_energy_in_a_learned_potential_at_its_own_relaxed_structures_in_eV_per_atom": -1.821, "energy_above_competing_phases_in_a_learned_potential_at_its_own_relaxed_structures_in_meV_per_atom": 66}, "notes_on_the_results": {"notes": ["Learned potentials relaxed the crystal again, with its symmetry kept, so the structure and all values here come from their relaxations and not from DFT's. They give no moments and no gap. This is PET-MAD's structure.", "Relaxed Na₂SO₃: space group P-3, 12 atoms in the primitive cell, 12.80 Å³ per atom, 2.73 g/cm³", "{\"group\": \"P-3\", \"cell\": {\"a\": 5.442, \"c\": 5.988}, \"sites\": [[\"Na\", \"1a\", 0, 0, 0], [\"Na\", \"1b\", 0, 0, 0.5], [\"Na\", \"2d\", \"1/3\", \"2/3\", 0.1619], [\"S\", \"2d\", \"1/3\", \"2/3\", 0.6628], [\"O\", \"6g\", 0.1211, 0.3799, 0.7665]]}", "Neighbours: Na1 has 6 O at 2.30 Å [NaO₆ octahedron, angles 87 to 93°]. Na2 has 6 O at 2.43 Å [NaO₆ octahedron, angles 81 to 99°]. Na3 has 6 O (3 at 2.40 and 3 at 2.75 Å) and 2 S at 2.99 and 3.00 Å [3 more O at 3.13 Å]. S has 3 O at 1.53 Å and 2 Na at 2.99 and 3.00 Å. O has 1 S at 1.53 Å and 4 Na (3 at 2.30 to 2.43 and 1 at 2.75 Å). The shortest Na–Na distance is 2.99 Å.", "PET-MAD | r²SCAN | P-3 | 12.80 | −1.821 | 66 | −13", "PET-OMATPES | r²SCAN | P-3 | 12.77 | −1.824 | 61 | −17", "PET-OMat | PBE | P-3 | 13.70 | −1.680 | 42 | −14", "MACE-MPA-0 | PBE | P-3 | 14.06 | −1.619 | 60 | −4", "Each potential's energies are on its own scale. It relaxed the elements too, and the listed phases that were likeliest to compete: 5 compounds of other formulas and one other structure of this formula. In PET-MAD the energy above these competing phases is 66 meV per atom, which is the height above the mixture.", "In PET-MAD, PET-OMATPES and PET-OMat, the lowest mixture is 88% Na₂SO₄ (from the Materials Project, space group Fddd) and 12% Na₂S (from the Materials Project, space group Fm-3m), by atoms. In MACE-MPA-0, it is 88% Na₂SO₄ (from the Materials Project, space group Cmcm) and 12% Na₂S (from the Materials Project, space group Fm-3m), by atoms. In each potential, the formula's lowest other listed structure is Na₂SO₃ (structure by analogy, space group P2_1/c).", "Relaxing the crystal took 21 steps in PET-MAD, 13 steps in PET-OMATPES (from PET-MAD's result), 22 steps in PET-OMat and 21 steps in MACE-MPA-0."]}, "run_times": {"this_calculation": ["The learned potentials MACE-MPA-0, PET-MAD, PET-OMat and PET-OMATPES, relaxation in each, 12 runs: from 16 s (1 atom) to 1.9 min (32 atoms) on 4 vCPUs (AMD EPYC), summing to 7.8 min."]}}